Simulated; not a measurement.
{"material": "amorphous Hf₉₀Nb₁₀ oxide", "nominal_atomic_percent": {"Hf": 29.51, "Nb": 3.28, "O": 67.21}, "how_its_cells_were_made": "The learned potential PET-MAD-S 1.6 cooled 6 melts of about 100 atoms (starting temperature 4100 to 4400 K) at 91 to 96 K/ps, with its pressure corrected to DFT's, to 45% of their starting temperature, and then to 300 K in a few ps. VASP, in r²SCAN+rVV10 without spin, then relaxed each glass's atoms and volume at 0 K. Springs kept the hot anions from pairing. So fast a quench leaves more disorder than a real glass has, and the composition may really crystallise or unmix.", "cell": "Number 2 of 6. One cell's values scatter about the glass's.", "atoms_in_the_cell": {"Hf": 30, "Nb": 2, "O": 65}, "structure": {"method": "A learned potential's quench, last relaxed in r²SCAN+rVV10 by our DFT code.", "cubic_cell_side_angstrom": 10.601, "positions_angstrom": {"Hf": [[4.52, 1.47, 1.93], [4.74, 6.35, 7.41], [1.33, 1.61, 1.91], [9.34, 6.48, 2.58], [1.98, 4.99, 8.67], [7.56, 5.01, 5.67], [9.84, 9.56, 10.54], [3.13, 9.14, 3.78], [8.1, 3.82, 8.75], [6.86, 7.05, 10.57], [10.04, 9.65, 3.0], [6.67, 7.76, 3.72], [3.01, 2.43, 4.62], [5.53, 0.52, 5.37], [7.58, 1.17, 0.56], [10.17, 3.85, 0.7], [3.93, 9.45, 0.62], [0.09, 3.42, 6.73], [2.16, 1.27, 9.27], [0.82, 10.58, 5.89], [6.8, 4.14, 2.46], [5.52, 9.28, 8.49], [0.86, 6.94, 5.77], [8.35, 8.69, 6.06], [2.32, 8.69, 8.43], [9.62, 6.49, 8.69], [3.98, 4.64, 1.23], [1.68, 7.03, 0.88], [7.98, 0.79, 7.62], [8.69, 2.21, 4.1]], "Nb": [[3.71, 5.84, 4.13], [5.05, 2.8, 7.92]], "O": [[8.78, 8.39, 3.98], [5.71, 0.59, 7.44], [3.71, 10.11, 9.23], [1.27, 8.7, 6.71], [0.99, 9.88, 9.62], [8.61, 0.27, 9.57], [6.09, 7.17, 8.6], [8.56, 4.77, 1.74], [7.01, 3.55, 4.38], [4.97, 4.86, 3.08], [7.58, 2.14, 2.39], [1.92, 0.36, 7.53], [3.97, 2.22, 9.27], [0.25, 5.62, 1.42], [2.62, 7.29, 4.8], [2.32, 0.84, 3.51], [0.98, 2.41, 0.05], [2.46, 8.64, 1.89], [6.47, 4.25, 7.34], [9.28, 2.4, 7.74], [10.37, 2.74, 2.46], [5.72, 8.75, 10.49], [4.08, 4.56, 8.25], [1.01, 9.24, 4.26], [7.52, 7.53, 1.85], [5.62, 5.69, 0.7], [4.71, 7.65, 3.56], [6.6, 9.49, 4.85], [2.73, 6.62, 7.69], [3.73, 10.3, 5.31], [1.18, 2.1, 5.6], [3.02, 2.99, 2.29], [8.55, 2.89, 10.54], [6.78, 2.24, 8.83], [2.63, 4.4, 4.72], [7.54, 5.87, 3.72], [2.49, 5.14, 10.57], [8.78, 7.98, 9.82], [7.38, 9.39, 7.63], [0.84, 7.07, 9.4], [2.88, 6.03, 2.29], [5.01, 5.7, 5.55], [8.89, 5.01, 7.26], [9.69, 7.47, 6.88], [1.64, 3.04, 8.13], [7.55, 1.32, 5.65], [2.96, 0.75, 0.73], [4.55, 10.05, 2.52], [9.59, 10.34, 6.69], [8.55, 10.26, 1.5], [5.46, 3.15, 1.2], [0.81, 5.28, 6.89], [0.39, 10.57, 1.47], [10.41, 4.63, 9.33], [5.71, 0.62, 0.52], [7.17, 7.07, 5.81], [4.26, 8.41, 7.31], [10.45, 6.35, 4.22], [4.28, 2.38, 6.27], [3.12, 7.83, 10.21], [9.4, 3.73, 5.15], [10.37, 8.07, 1.56], [4.9, 1.8, 3.9], [8.01, 5.58, 9.7], [9.89, 0.6, 4.24]]}}, "density": {"method": "The volume that VASP's r²SCAN+rVV10 gave after the learned potential's quench.", "known_error": "It was 4% from the measured density (root mean square) in 45 oxide glasses and dense films.", "g_per_cm3": 9.17}, "thermal_conductivity": {"method": "Calculated by the harmonic theory of Allen and Feldman, in r²SCAN+rVV10 without spin, by our plane-wave PAW DFT code. That relaxed the cell's atoms again at its volume, to 0.003 eV/Å, and found its force constants by perturbation theory, at 500 eV and Γ. They were interpolated to 4×4×4 wavevectors, with the long-ranged forces of the Born charges. A mode's diffusivity sums its couplings to the others by the heat flux, and we gave that sum's delta function a Gaussian's standard deviation of 1.2 meV, which is four spacings of the lower half of the modes. The modes have Bose–Einstein statistics, and the structure is frozen at every temperature. Anharmonicity, the long free paths of sound waves, any electrons' heat and a film's interfaces are left out.", "known_error": "It usually reads low, and it failed its check on films. For about 55 bulk oxide glasses at room temperature, it gave a median 0.8 of the measured value, and 0.65 to 1.1 for eight in ten. About a quarter of those were measured as diffusivities, which we multiplied by our own heat capacities. For 19 oxide and nitride films the median was 0.8 too, but that range was 0.5 to 1.6, and it predicted the changes between one laboratory's films no better than assuming none. In–Zn and In–Ga–Zn oxides read 0.45 to 0.75, and no oxide of Hf or Zr could be checked. Other temperatures are nearly unchecked, and the cold values can be much lower still, as Si₃N₄'s was at 100 K.", "at_300_k_w_per_m_k": 0.852, "along_x_y_and_z_at_300_k_w_per_m_k": [0.839, 0.882, 0.836], "by_temperature_w_per_m_k": {"100 K": 0.431, "150 K": 0.586, "200 K": 0.704, "250 K": 0.79, "300 K": 0.852, "400 K": 0.931, "500 K": 0.975, "600 K": 1.0}}, "dielectric_response": {"method": "Perturbation theory in r²SCAN+rVV10 by our DFT code, on a shifted 2×2×2 mesh, with the ions' part from the harmonic modes at Γ. One soft mode can dominate that part in a cell.", "known_error": "These weren't themselves checked against measurements. In 356 oxide cells both constants were a median 2% above those of a method in VASP, whose static constant erred by about 25% against measured oxides. That one was 1.6 to 1.8 times too high for five of nine films with much La or Zr, and only 0.4 to 0.6 of the four highest measured constants, those of Nb₂O₅, SrTa₂O₆, LaLuO₃ and a bismuth borate.", "electronic_dielectric_constant": 4.47, "static_dielectric_constant": 21.5, "mean_born_charges_e": {"Hf": 5.06, "Nb": 6.11, "O": -2.52}}, "run_times": ["r²SCAN+rVV10 relaxation, perturbation theory with a field and Allen–Feldman sums in our DFT code (97 atoms): 718 s on 16 vCPUs (AMD EPYC)."]}